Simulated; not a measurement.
{"formula": "Ba3NiRu2O9", "space_group": "P6_3/mmc", "property": "effective masses", "method": {"name": "r²SCAN+U without spin–orbit coupling or phonons, as the bare bands' conductivity masses, averaged over each edge's carriers at 300 K", "program": "The DFT code and BoltzTraP2 26.3.1"}, "notes": ["A carrier's mass is the harmonic mean over directions.", "The distance to the next band is the least at one k-point, among the states within 0.1 eV of the edge.", "The masses are averaged over magnetic domains.", "The moments are held in their order, which a real crystal may have lost at 300 K. Another order, even of nearly the same energy, can halve or double a heavy mass.", "Values are capped at 50 mₑ. A heavier mass is only rough, and the interpolation's noise can make it far too light.", "These masses can depend strongly on the U, and with the same U two codes differed by a quarter in one of our tests. Real carriers in such a crystal may hop as small polarons, which are left out.", "The remaining notes are on the crystal's structure and ground state.", "A non-collinear magnetic order, of which none was calculated, may be lower.", "r²SCAN+U can choose the wrong magnetic order, or give one to a crystal that really has none."], "caution": "Some of these results are doubtful; see the notes after them.", "values": {"electron_mass_mₑ": 10, "electron_masses_by_direction_mₑ": {"in the ab plane": 9.8, "along c": 12}, "electron_density_of_states_mass_mₑ": 7.5, "effective_density_of_conduction_states_at_300_K_per_cm3": 5.2e+20, "distance_to_the_next_conduction_band_of_its_spin_eV": 0.0, "hole_mass_mₑ": 6.3, "hole_masses_by_direction_mₑ": {"in the ab plane": 4.3, "along c": "over 50"}, "hole_density_of_states_mass_mₑ": 10, "effective_density_of_valence_states_at_300_K_per_cm3": 8.1e+20, "distance_to_the_next_valence_band_of_its_spin_eV": 0.0}, "structure": {"cell": {"a": 5.757, "c": 14.155}, "sites": [["Ba", "2b", 0, 0, 0.25], ["Ba", "4f", "1/3", "2/3", 0.0889], ["Ni", "2a", 0, 0, 0], ["Ru", "4f", "1/3", "2/3", 0.6538], ["O", "6h", 0.5163, 0.0326, 0.25], ["O", "12k", 0.1708, 0.3416, 0.5832]], "relaxed_in": "r²SCAN+U (U = 2.4 eV on Ni)", "starting_structure": "a calculated one from the Materials Project"}, "ground_state": {"method": "r²SCAN+U", "program": "dft", "energy_above_hull_meV_per_atom": 0, "magnetic_order": "antiferromagnetic"}, "notes_on_the_results": {"notes": ["Holes: 4.30 mₑ in the ab plane and 69 along c, with a harmonic mean of 6.26. Their density-of-states mass, with all bands and valleys, is 10.1 mₑ. Two bands of one spin meet at the edge.", "The gap of these bands, 1.29 eV, is well under HSE06's, 2.57, but HSE06 can overstate the gaps of such compounds, so either may be the nearer.", "The magnetic cell is twice as large as the crystal's primitive cell. That folds the bands, so the next band can be the same one, brought from another wavevector.", "The remaining notes are on the crystal's structure and ground state.", "In its magnetic order, a distortion shifts atoms by up to 0.05 Å, which is averaged out in the structure that is given.", "The crystal has moments on Ru, which has no U, and in our tests on such compounds the gap in r²SCAN+U was typically a third of HSE06's.", "The ground state leaves out spin–orbit coupling, which is strong on Ru, and can change or remove the moments, and with them the order and any gap."], "on_the_method": {"known_error": "We have no test on magnets or on bands as narrow as its electrons' and holes', whose masses depend strongly on the functional and the U, and whose real carriers often hop as small polarons."}}, "run_times": {"this_property": ["r²SCAN+U single point with band energies, 8 runs (60 atoms, 72 k-points, spin-polarised): from 53 s (bands at 2 k-points) to 5.0 min (bands at 160 k-points) on 16 vCPUs (AMD EPYC), summing to 28 min.", "BoltzTraP2, band interpolation and Boltzmann transport (60 atoms, 48 bands, 223 irreducible k-points): 6 s on 4 vCPUs (AMD EPYC).", "Together these used 7.4 vCPU-hours."]}}